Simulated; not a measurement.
{"formula": "BaCdAs2O7", "space_group": "P-1", "property": "band gap under pressure", "method": {"name": "r²SCAN, from cells of slightly less and more volume with the shape and atoms relaxed, at 0 K", "program": "dft", "known_error": "In our tests of r²SCAN on nine mostly stiff crystals without moments, the gap's dE/d ln V was on average 1.0 eV from the measured one and its dE/dP 7 meV per GPa, though a soft crystal's error per GPa can be many times that."}, "notes": ["The remaining notes are on the crystal's structure and ground state.", "The gap in r²SCAN is typically 20 to 30% too narrow, by our tests."], "values": {"gap_slope_with_pressure_meV_per_GPa": 33.3, "gap_slope_with_log_volume_eV": -2.1, "least_direct_gap_slope_with_log_volume_eV": -2.76, "hydrostatic_bulk_modulus_GPa": 63.0}, "structure": {"cell": {"a": 5.832, "b": 7.311, "c": 7.751, "alpha": 100.27, "beta": 90.7, "gamma": 97.48}, "sites": [["Ba", "2i", 0.1994, 0.2748, 0.4309], ["Cd", "2i", 0.1862, 0.1647, 0.8979], ["As", "2i", 0.2898, 0.6691, 0.8994], ["As", "2i", 0.3152, 0.777, 0.3144], ["O", "2i", 0.0922, 0.819, 0.891], ["O", "2i", 0.0955, 0.9048, 0.3174], ["O", "2i", 0.2146, 0.4569, 0.7796], ["O", "2i", 0.2841, 0.6161, 0.1138], ["O", "2i", 0.2877, 0.6459, 0.4697], ["O", "2i", 0.4223, 0.098, 0.6757], ["O", "2i", 0.4416, 0.2284, 0.1249]], "relaxed_in": "r²SCAN", "starting_structure": "a calculated one from the Materials Project"}, "ground_state": {"method": "r²SCAN", "program": "dft", "energy_above_hull_meV_per_atom": 0, "band_gap_eV": 3.48, "magnetic_order": "none"}, "notes_on_the_results": {"notes": ["With 2% less and more volume (steps of 0.02 in ln V), and the shape and atoms relaxed, the pressure changes by +1.31 and −1.21 GPa, which is a bulk modulus of 63.0 GPa. Each 1% of volume changes a by 0.16%, b by 0.34% and c by 0.51%, and the angles too.", "The r²SCAN gap changes by +42 meV when squeezed and by −42 meV when stretched, so dE/d ln V is −2.10 eV and dE/dP is 33.3 meV per GPa.", "The least direct gap changes by +55 meV when squeezed and by −55 meV when stretched, so its dE/d ln V is −2.76 eV and its dE/dP is 43.8 meV per GPa."]}, "run_times": {"this_property": ["r²SCAN relaxation in a fixed cell, 9 runs (22 atoms, 140 k-points): from 24 s (4 steps) to 49 s (7 steps) on 16 vCPUs (AMD EPYC), summing to 6.0 min.", "r²SCAN single point with band energies, 3 runs (22 atoms, 36 k-points): from 13 s (bands at 69 k-points) to 17 s (bands at 78 k-points) on 16 vCPUs (AMD EPYC), summing to 44 s.", "Together these used 1.8 vCPU-hours."]}}